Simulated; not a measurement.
{"formula": "Hf2Ti3Bi2", "space_group": "C2/m", "property": "plasma frequency and Fermi velocity", "method": {"name": "r²SCAN", "program": "The DFT code and BoltzTraP2 26.3.1", "known_error": "In our tests on 28 metals, its plasma frequencies missed the measured ones by 13% in the median and were mostly too high, most of all in the magnets Fe and FeSn, at 1.7 and 2.6 times the measured."}, "notes": ["BoltzTraP2 interpolated the bands from 3129 irreducible k-points. The sums over the Fermi surface are at 300 K, without spin–orbit coupling, averaged over magnetic domains. The plasma frequency is Drude's, unscreened. All electrons are taken to have one mean free path λ, which isn't calculated. Correlations that make electrons heavier are left out.", "These are the figures of the magnetic order that is given, and can change much with that order.", "The remaining notes are on the crystal's structure and ground state.", "r²SCAN can give a metal moments that are too large, or that the real one lacks, and can choose the wrong order."], "caution": "The crystal's structure or ground state is in some doubt; see the notes after the results.", "structure": {"cell": {"a": 10.773, "b": 3.892, "c": 7.467, "beta": 107.07}, "sites": [["Hf", "4i", 0.4158, 0, 0.2748], ["Ti", "2a", 0, 0, 0], ["Ti", "4i", 0.126, 0, 0.439], ["Bi", "4i", 0.313, 0, 0.8162]], "relaxed_in": "r²SCAN", "starting_structure": "a calculated one from the Alexandria database"}, "values": {"plasma_frequency_eV": 1.3, "rms_fermi_velocity_1e5_m_per_s": 1.7, "resistivity_times_mean_free_path_1e-16_ohm_m2": 54.9, "lowest_plasma_frequency_eV": 1.21, "highest_plasma_frequency_eV": 1.41, "resistivity_times_mean_free_path_along_best_axis_1e-16_ohm_m2": 45.0, "resistivity_times_mean_free_path_along_worst_axis_1e-16_ohm_m2": 63.9}, "ground_state": {"method": "r²SCAN", "program": "dft", "energy_above_hull_meV_per_atom": 20, "magnetic_order": "antiferromagnetic"}, "notes_on_the_results": {"notes": ["The plasma frequency is 1.41 eV at 15° from c, 1.26 at 15° from the normal to the bc plane and 1.21 along b, with a root mean square of 1.30. On their own k-mesh, these sums have 0.48 states per eV and atom at the Fermi level.", "The resistivity times λ is 45.0 × 10⁻¹⁶ Ω m² at 4° from c, 59.6 at 4° from the normal to the bc plane and 63.9 along b, with a harmonic mean of 54.9.", "The remaining notes are on the crystal's structure and ground state.", "In its magnetic order, a distortion shifts atoms by up to 0.02 Å, which is averaged out in the structure that is given."]}, "run_times": {"this_property": ["r²SCAN single point with band energies, 12 runs (14 atoms, 336 k-points, spin-polarised): from 65 s (bands at 141 k-points) to 2.1 min (bands at 626 k-points) on 16 vCPUs (AMD EPYC), summing to 21 min.", "BoltzTraP2, band interpolation and Boltzmann transport, 4 runs (14 atoms, 14 bands): from 3 s (141 irreducible k-points) to 57 s (3,129 irreducible k-points) on 4 vCPUs (AMD EPYC), summing to 72 s.", "Together these used 5.8 vCPU-hours."]}}